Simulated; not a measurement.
{"formula": "In5Se8", "space_group": "F-43m", "property": "plasma frequency and Fermi velocity", "method": {"name": "r²SCAN+rVV10", "program": "The DFT code and BoltzTraP2 26.3.1", "known_error": "In our tests on 28 metals, its plasma frequencies missed the measured ones by 13% in the median and were mostly too high, most of all in the magnets Fe and FeSn, at 1.7 and 2.6 times the measured."}, "notes": ["BoltzTraP2 interpolated the bands from 165 irreducible k-points. The sums over the Fermi surface are at 300 K, without spin–orbit coupling. The plasma frequency is Drude's, unscreened. All electrons are taken to have one mean free path λ, which isn't calculated. Correlations that make electrons heavier are left out.", "These are the figures of the magnetic order that is given, and can change much with that order."], "caution": "The crystal's structure or ground state is in some doubt; see the notes after the results.", "values": {"plasma_frequency_eV": 1.47, "rms_fermi_velocity_1e5_m_per_s": 1.6, "resistivity_times_mean_free_path_1e-16_ohm_m2": 39.4, "spin_polarisation_of_current_percent": -32}, "structure": {"cell": {"a": 11.156}, "sites": [["In", "4a", 0, 0, 0], ["In", "16e", 0.3845, 0.3845, 0.3845], ["Se", "16e", 0.1346, 0.1346, 0.1346], ["Se", "16e", 0.6261, 0.6261, 0.6261]], "relaxed_in": "r²SCAN+rVV10", "starting_structure": "a calculated one from the Alexandria database"}, "ground_state": {"method": "r²SCAN+rVV10", "program": "dft", "energy_above_hull_meV_per_atom": 62, "magnetic_order": "ferromagnetic", "kind_of_order_is_decided_in_this_method": false}, "notes_on_the_results": {"notes": ["The mean plasma frequency is 0.86 eV for the majority spin and 1.20 eV for the minority spin, which add in squares. In these sums the two spins have 0.37 and 0.50 states per eV and atom, with root-mean-square velocities of 1.43 and 1.72 × 10⁵ m/s. With one relaxation time, the current's spin polarisation is 32%, in favour of the minority spin.", "The remaining notes are on the crystal's structure and ground state.", "The magnetic order is undecided, since no order with opposed spins was tried. DFT often gives a metal weak moments that the real one lacks, so this one's may not be real."]}, "run_times": {"this_property": ["r²SCAN+rVV10 single point with band energies, 7 runs (13 atoms, 7×7×7 k-mesh, spin-polarised): from 20 s (bands at 16 k-points) to 1.7 min (bands at 320 k-points) on 16 vCPUs (AMD EPYC), summing to 7.0 min.", "BoltzTraP2, band interpolation and Boltzmann transport, 4 runs (13 atoms, 16 bands): from 4 s (35 irreducible k-points) to 5 s (16 irreducible k-points) on 4 vCPUs (AMD EPYC), summing to 17 s.", "Together these used 1.9 vCPU-hours."]}}